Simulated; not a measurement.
{"material": "amorphous Ti₀.₆Sn₀.₄O₂ on GaN", "family": "amorphous insulators on GaN and silicon carbide", "design": {"channel": "GaN", "host": "Ti", "guest": "Sn", "share": 0.4, "nitrogen": 0}, "what": "one periodic stack of amorphous Ti₀.₆Sn₀.₄O₂ and GaN(0001), with two interfaces", "formula": "Ga120Sn15Ti22H18N120O83", "method": "Quenched from the melt with the learned potential PET-MAD, and partly relaxed in r²SCAN with the channel's inner planes held. The barriers use this stack's line-up, HSE06 edges for the channel, and dielectric-dependent PBE0 edges for the vibrating glass. The channel is two mirrored halves, whose backs are capped with hydrogen and face each other across a gap.", "check_against_measurements": {"summary": "Barriers for holes were compared with 18 photoemission values from three groups, mostly of simple oxides on GaN. A change of insulator within one group's values was 0.63 eV off, against 1.03 eV for predicting no change, but among the metal oxides alone it was hardly better than predicting no change. Barriers for electrons failed the same check (1.6 eV off, no better than no change), and oxynitrides, the interface's own dipole and the other properties are unchecked.", "properties": {"barrier for holes": {"bar": "missed, with an error in a change of 0.63 eV, where 0.5 was allowed and predicting no change gives 1.03", "least_change_taken_as_resolved": "0.65 eV"}}, "failed": {"barrier for electrons": "an error in a change of 1.63 eV, against a bar of 0.50 and 1.60 for predicting no change"}}, "known_limit": "Against 12 measured cases on GaN and SiC, ten of this method's conduction edges were within about 0.8 eV, as often high as low. MgO's was about 3 eV too low, and that of an oxide of Al and Ti 1.5 eV too high. So a change in the barrier for electrons between insulators was no better than predicting none.", "caveats": ["By our own rule, a cell is partly crystallised if its cations' strongest Bragg peak is over half a perfect crystal's. Glassy ones have 0.15 to 0.4 of it, and some lie between.", "The hybrid's gaps of these glasses can miss those of real films by about 2 eV either way. Silica's is 9.9 eV against a measured 8.9 (Afanas'ev and Stesmans, 2000), and MgO's barriers on GaN are 2.3 eV for holes and 0.1 for electrons, against a measured 1.2 and 2.8 (Supardan and colleagues, 2019)."], "against_photoemission": "This very pair wasn't compared. In the check's TiO₂ on GaN, the insulator's conduction edge over the channel's valence edge is 0.53 eV above one group's measured value, and the barrier for holes is 0.34 eV above one group's measured value. This design may miss by another amount.", "quench_ps": 14.1, "partly_crystallised": false, "strongest_bragg_peak_of_the_cations": 0.235, "barriers_ev": {"electrons": 0.249, "holes": 1.272}, "r2scan_gap_at_one_k_point_ev": 2.172, "largest_force_left_ev_angstrom": 0.07, "structure_from_learned_potential": {"lattice_angstrom": [[9.567, 5.524, 0.0], [-9.567, 5.524, 0.0], [0.0, 0.0, 46.175]], "sites_fractional": [["Ga", 0.9961, 0.5005, 0.605], ["Ga", 0.1639, 0.8364, 0.6067], ["Ga", 0.0009, 0.0045, 0.6105], ["Ga", 0.1622, 0.3356, 0.6086], ["Ga", 0.3311, 0.6703, 0.607], ["Ga", 0.3296, 0.1697, 0.6052], ["Ga", 0.4933, 0.5011, 0.6072], ["Ga", 0.6611, 0.832, 0.6103], ["Ga", 0.4981, 0.9995, 0.6063], ["Ga", 0.6617, 0.3374, 0.6062], ["Ga", 0.8312, 0.6677, 0.612], ["Ga", 0.8312, 0.1681, 0.607], ["N", 0.164, 0.669, 0.5931], ["N", 0.3319, 0.0026, 0.593], ["N", 0.1626, 0.1704, 0.5938], ["N", 0.3269, 0.5021, 0.5935], ["N", 0.4984, 0.834, 0.5932], ["N", 0.4941, 0.3358, 0.5921], ["N", 0.6652, 0.6665, 0.5956], ["N", 0.8307, 0.9988, 0.5956], ["N", 0.664, 0.1694, 0.5939], ["N", 0.8309, 0.5044, 0.5938], ["N", 0.9949, 0.8355, 0.5952], ["N", 0.998, 0.3343, 0.5927], ["Ga", 0.1669, 0.6672, 0.5511], ["Ga", 0.3332, 0.0001, 0.551], ["Ga", 0.1654, 0.1671, 0.5516], ["Ga", 0.3322, 0.4998, 0.5515], ["Ga", 0.5003, 0.833, 0.5514], ["Ga", 0.4991, 0.3339, 0.5507], ["Ga", 0.6672, 0.6668, 0.5528], ["Ga", 0.8331, 0.9991, 0.5526], ["Ga", 0.6666, 0.1672, 0.5515], ["Ga", 0.833, 0.5017, 0.5516], ["Ga", 0.9984, 0.8334, 0.5526], ["Ga", 0.0004, 0.3334, 0.5511], ["N", 0.0, 0.5, 0.5375], ["N", 0.1667, 0.8333, 0.5375], ["N", 0.0, 0.0, 0.5375], ["N", 0.1667, 0.3333, 0.5375], ["N", 0.3333, 0.6667, 0.5375], ["N", 0.3333, 0.1667, 0.5375], ["N", 0.5, 0.5, 0.5375], ["N", 0.6667, 0.8333, 0.5375], ["N", 0.5, 0.0, 0.5375], ["N", 0.6667, 0.3333, 0.5375], ["N", 0.8333, 0.6667, 0.5375], ["N", 0.8333, 0.1667, 0.5375], ["Ga", 0.0, 0.5, 0.4951], ["Ga", 0.1667, 0.8333, 0.4951], ["Ga", 0.0, 0.0, 0.4951], ["Ga", 0.1667, 0.3333, 0.4951], ["Ga", 0.3333, 0.6667, 0.4951], ["Ga", 0.3333, 0.1667, 0.4951], ["Ga", 0.5, 0.5, 0.4951], ["Ga", 0.6667, 0.8333, 0.4951], ["Ga", 0.5, 0.0, 0.4951], ["Ga", 0.6667, 0.3333, 0.4951], ["Ga", 0.8333, 0.6667, 0.4951], ["Ga", 0.8333, 0.1667, 0.4951], ["N", 0.1667, 0.6667, 0.4813], ["N", 0.3333, 1.0, 0.4813], ["N", 0.1667, 0.1667, 0.4813], ["N", 0.3333, 0.5, 0.4813], ["N", 0.5, 0.8333, 0.4813], ["N", 0.5, 0.3333, 0.4813], ["N", 0.6667, 0.6667, 0.4813], ["N", 0.8333, 1.0, 0.4813], ["N", 0.6667, 0.1667, 0.4813], ["N", 0.8333, 0.5, 0.4813], ["N", 0.0, 0.8333, 0.4813], ["N", 1.0, 0.3333, 0.4813], ["Ga", 0.1667, 0.6667, 0.4389], ["Ga", 0.3333, 1.0, 0.4389], ["Ga", 0.1667, 0.1667, 0.4389], ["Ga", 0.3333, 0.5, 0.4389], ["Ga", 0.5, 0.8333, 0.4389], ["Ga", 0.5, 0.3333, 0.4389], ["Ga", 0.6667, 0.6667, 0.4389], ["Ga", 0.8333, 1.0, 0.4389], ["Ga", 0.6667, 0.1667, 0.4389], ["Ga", 0.8333, 0.5, 0.4389], ["Ga", 0.0, 0.8333, 0.4389], ["Ga", 1.0, 0.3333, 0.4389], ["N", 0.0, 0.5, 0.425], ["N", 0.1667, 0.8333, 0.425], ["N", 0.0, 0.0, 0.425], ["N", 0.1667, 0.3333, 0.425], ["N", 0.3333, 0.6667, 0.425], ["N", 0.3333, 0.1667, 0.425], ["N", 0.5, 0.5, 0.425], ["N", 0.6667, 0.8333, 0.425], ["N", 0.5, 0.0, 0.425], ["N", 0.6667, 0.3333, 0.425], ["N", 0.8333, 0.6667, 0.425], ["N", 0.8333, 0.1667, 0.425], ["Ga", 0.0, 0.5, 0.3827], ["Ga", 0.1667, 0.8333, 0.3827], ["Ga", 0.0, 0.0, 0.3827], ["Ga", 0.1667, 0.3333, 0.3827], ["Ga", 0.3333, 0.6667, 0.3827], ["Ga", 0.3333, 0.1667, 0.3827], ["Ga", 0.5, 0.5, 0.3827], ["Ga", 0.6667, 0.8333, 0.3827], ["Ga", 0.5, 0.0, 0.3827], ["Ga", 0.6667, 0.3333, 0.3827], ["Ga", 0.8333, 0.6667, 0.3827], ["Ga", 0.8333, 0.1667, 0.3827], ["N", 0.1667, 0.6667, 0.3688], ["N", 0.3333, 1.0, 0.3688], ["N", 0.1667, 0.1667, 0.3688], ["N", 0.3333, 0.5, 0.3688], ["N", 0.5, 0.8333, 0.3688], ["N", 0.5, 0.3333, 0.3688], ["N", 0.6667, 0.6667, 0.3688], ["N", 0.8333, 1.0, 0.3688], ["N", 0.6667, 0.1667, 0.3688], ["N", 0.8333, 0.5, 0.3688], ["N", 0.0, 0.8333, 0.3688], ["N", 1.0, 0.3333, 0.3688], ["H", 0.3333, 1.0, 0.3467], ["H", 0.1667, 0.1667, 0.3467], ["H", 0.3333, 0.5, 0.3467], ["H", 0.5, 0.8333, 0.3467], ["H", 0.6667, 0.6667, 0.3467], ["H", 0.6667, 0.1667, 0.3467], ["H", 0.8333, 0.5, 0.3467], ["H", 0.0, 0.8333, 0.3467], ["H", 1.0, 0.3333, 0.3467], ["Ga", 0.0074, 0.5044, 0.9979], ["Ga", 0.1693, 0.8331, 0.0022], ["Ga", 0.0009, 0.0007, 0.9987], ["Ga", 0.1724, 0.3369, 0.0004], ["Ga", 0.336, 0.6656, 0.0002], ["Ga", 0.3356, 0.1644, 0.0007], ["Ga", 0.4985, 0.493, 0.9988], ["Ga", 0.6651, 0.8293, 0.9986], ["Ga", 0.504, 0.001, 0.002], ["Ga", 0.6717, 0.3343, 0.0007], ["Ga", 0.8294, 0.6622, 0.0007], ["Ga", 0.8374, 0.166, 0.9989], ["N", 0.1705, 0.6664, 0.0144], ["N", 0.336, 0.9994, 0.0153], ["N", 0.1693, 0.1676, 0.0134], ["N", 0.3361, 0.5006, 0.0145], ["N", 0.5008, 0.8325, 0.0139], ["N", 0.5037, 0.33, 0.0143], ["N", 0.6624, 0.6629, 0.0138], ["N", 0.8315, 0.997, 0.0131], ["N", 0.6725, 0.1674, 0.0139], ["N", 0.84, 0.4998, 0.0139], ["N", 0.9988, 0.8321, 0.013], ["N", 0.0016, 0.3346, 0.013], ["Ga", 0.167, 0.6658, 0.0563], ["Ga", 0.3339, 0.0003, 0.0569], ["Ga", 0.167, 0.1669, 0.0558], ["Ga", 0.3339, 0.5001, 0.0562], ["Ga", 0.5001, 0.8326, 0.0561], ["Ga", 0.5006, 0.3333, 0.0562], ["Ga", 0.6653, 0.666, 0.0558], ["Ga", 0.8327, 0.9995, 0.0555], ["Ga", 0.6681, 0.1672, 0.0562], ["Ga", 0.8349, 0.4999, 0.056], ["Ga", 0.9994, 0.8334, 0.0558], ["Ga", 0.9999, 0.3339, 0.0555], ["N", 0.0, 0.5, 0.0701], ["N", 0.1667, 0.8333, 0.0701], ["N", 0.0, 0.0, 0.0701], ["N", 0.1667, 0.3333, 0.0701], ["N", 0.3333, 0.6667, 0.0701], ["N", 0.3333, 0.1667, 0.0701], ["N", 0.5, 0.5, 0.0701], ["N", 0.6667, 0.8333, 0.0701], ["N", 0.5, 0.0, 0.0701], ["N", 0.6667, 0.3333, 0.0701], ["N", 0.8333, 0.6667, 0.0701], ["N", 0.8333, 0.1667, 0.0701], ["Ga", 0.0, 0.5, 0.1125], ["Ga", 0.1667, 0.8333, 0.1125], ["Ga", 0.0, 0.0, 0.1125], ["Ga", 0.1667, 0.3333, 0.1125], ["Ga", 0.3333, 0.6667, 0.1125], ["Ga", 0.3333, 0.1667, 0.1125], ["Ga", 0.5, 0.5, 0.1125], ["Ga", 0.6667, 0.8333, 0.1125], ["Ga", 0.5, 0.0, 0.1125], ["Ga", 0.6667, 0.3333, 0.1125], ["Ga", 0.8333, 0.6667, 0.1125], ["Ga", 0.8333, 0.1667, 0.1125], ["N", 0.1667, 0.6667, 0.1264], ["N", 0.3333, 1.0, 0.1264], ["N", 0.1667, 0.1667, 0.1264], ["N", 0.3333, 0.5, 0.1264], ["N", 0.5, 0.8333, 0.1264], ["N", 0.5, 0.3333, 0.1264], ["N", 0.6667, 0.6667, 0.1264], ["N", 0.8333, 1.0, 0.1264], ["N", 0.6667, 0.1667, 0.1264], ["N", 0.8333, 0.5, 0.1264], ["N", 0.0, 0.8333, 0.1264], ["N", 1.0, 0.3333, 0.1264], ["Ga", 0.1667, 0.6667, 0.1687], ["Ga", 0.3333, 1.0, 0.1687], ["Ga", 0.1667, 0.1667, 0.1687], ["Ga", 0.3333, 0.5, 0.1687], ["Ga", 0.5, 0.8333, 0.1687], ["Ga", 0.5, 0.3333, 0.1687], ["Ga", 0.6667, 0.6667, 0.1687], ["Ga", 0.8333, 1.0, 0.1687], ["Ga", 0.6667, 0.1667, 0.1687], ["Ga", 0.8333, 0.5, 0.1687], ["Ga", 0.0, 0.8333, 0.1687], ["Ga", 1.0, 0.3333, 0.1687], ["N", 0.0, 0.5, 0.1826], ["N", 0.1667, 0.8333, 0.1826], ["N", 0.0, 0.0, 0.1826], ["N", 0.1667, 0.3333, 0.1826], ["N", 0.3333, 0.6667, 0.1826], ["N", 0.3333, 0.1667, 0.1826], ["N", 0.5, 0.5, 0.1826], ["N", 0.6667, 0.8333, 0.1826], ["N", 0.5, 0.0, 0.1826], ["N", 0.6667, 0.3333, 0.1826], ["N", 0.8333, 0.6667, 0.1826], ["N", 0.8333, 0.1667, 0.1826], ["Ga", 0.0, 0.5, 0.225], ["Ga", 0.1667, 0.8333, 0.225], ["Ga", 0.0, 0.0, 0.225], ["Ga", 0.1667, 0.3333, 0.225], ["Ga", 0.3333, 0.6667, 0.225], ["Ga", 0.3333, 0.1667, 0.225], ["Ga", 0.5, 0.5, 0.225], ["Ga", 0.6667, 0.8333, 0.225], ["Ga", 0.5, 0.0, 0.225], ["Ga", 0.6667, 0.3333, 0.225], ["Ga", 0.8333, 0.6667, 0.225], ["Ga", 0.8333, 0.1667, 0.225], ["N", 0.1667, 0.6667, 0.2388], ["N", 0.3333, 1.0, 0.2388], ["N", 0.1667, 0.1667, 0.2388], ["N", 0.3333, 0.5, 0.2388], ["N", 0.5, 0.8333, 0.2388], ["N", 0.5, 0.3333, 0.2388], ["N", 0.6667, 0.6667, 0.2388], ["N", 0.8333, 1.0, 0.2388], ["N", 0.6667, 0.1667, 0.2388], ["N", 0.8333, 0.5, 0.2388], ["N", 0.0, 0.8333, 0.2388], ["N", 1.0, 0.3333, 0.2388], ["H", 0.3333, 1.0, 0.2609], ["H", 0.1667, 0.1667, 0.2609], ["H", 0.3333, 0.5, 0.2609], ["H", 0.5, 0.8333, 0.2609], ["H", 0.6667, 0.6667, 0.2609], ["H", 0.6667, 0.1667, 0.2609], ["H", 0.8333, 0.5, 0.2609], ["H", 0.0, 0.8333, 0.2609], ["H", 1.0, 0.3333, 0.2609], ["O", 0.4125, 0.6439, 0.6997], ["O", 0.6109, 0.5619, 0.8484], ["O", 0.176, 0.7856, 0.8568], ["O", 0.7589, 0.4941, 0.7248], ["O", 0.042, 0.041, 0.6495], ["O", 0.8542, 0.8248, 0.7757], ["O", 0.0649, 0.3424, 0.91], ["O", 0.841, 0.1696, 0.9575], ["O", 0.6905, 0.0633, 0.9024], ["Ti", 0.945, 0.9012, 0.8143], ["Sn", 0.7826, 0.9207, 0.8811], ["O", 0.6339, 0.8127, 0.649], ["O", 0.2441, 0.0774, 0.8582], ["O", 0.1593, 0.6079, 0.9066], ["O", 0.6491, 0.2014, 0.8307], ["Sn", 0.3251, 0.7942, 0.8818], ["O", 0.0399, 0.0926, 0.709], ["Ti", 0.4593, 0.5539, 0.8659], ["Ti", 0.1567, 0.1303, 0.6789], ["O", 0.3237, 0.6715, 0.6478], ["O", 0.3319, 0.1657, 0.6458], ["O", 0.863, 0.2533, 0.8665], ["Sn", 0.3694, 0.6568, 0.8078], ["Ti", 0.7326, 0.2757, 0.7959], ["Sn", 0.5018, 0.8317, 0.674], ["O", 0.3595, 0.3739, 0.8732], ["O", 0.5905, 0.5723, 0.7752], ["O", 0.2947, 0.9402, 0.7992], ["O", 0.964, 0.5154, 0.8593], ["Ti", 0.5079, 0.7296, 0.9308], ["O", 0.4424, 0.84, 0.9182], ["Sn", 0.1763, 0.193, 0.8757], ["O", 0.7162, 0.4377, 0.7949], ["O", 0.8294, 0.757, 0.7192], ["Ti", 0.7112, 0.95, 0.7841], ["O", 0.1443, 0.3422, 0.6498], ["O", 0.1577, 0.51, 0.6896], ["O", 0.516, 0.0163, 0.9616], ["Ti", 0.294, 0.9437, 0.7251], ["O", 0.1795, 0.6494, 0.8059], ["O", 0.1499, 0.3459, 0.9606], ["O", 0.905, 0.3102, 0.8069], ["Ti", 0.2709, 0.6112, 0.7337], ["O", 0.3073, 0.3265, 0.6896], ["O", 0.0486, 0.549, 0.9581], ["Ti", 0.2908, 0.0786, 0.8202], ["O", 0.4606, 0.9746, 0.8628], ["O", 0.602, 0.4551, 0.9149], ["O", 0.8851, 0.8752, 0.8509], ["Ti", 0.2151, 0.5042, 0.9337], ["O", 0.0022, 0.5031, 0.6455], ["Sn", 0.6779, 0.1723, 0.9357], ["O", 0.5629, 0.8097, 0.8013], ["O", 0.9679, 0.0636, 0.8977], ["Ti", 0.9109, 0.1879, 0.8326], ["O", 0.6306, 0.8051, 0.9594], ["Ti", 0.5086, 0.3584, 0.6688], ["Ti", 0.8071, 0.6308, 0.6896], ["Sn", 0.4254, 0.3, 0.9323], ["O", 0.3867, 0.4993, 0.823], ["O", 0.2338, 0.8743, 0.9111], ["O", 0.0803, 0.236, 0.8444], ["O", 0.4209, 0.2517, 0.8093], ["Ti", 0.9771, 0.3442, 0.6669], ["O", 0.9946, 0.0125, 0.9599], ["Ti", 0.6381, 0.0985, 0.8638], ["O", 0.1967, 0.8425, 0.9626], ["O", 0.2234, 0.2102, 0.9181], ["O", 0.8548, 0.2058, 0.6457], ["O", 0.6803, 0.3303, 0.9603], ["Sn", 0.0196, 0.1703, 0.9368], ["O", 0.6168, 0.5176, 0.6877], ["Sn", 0.6804, 0.1117, 0.7314], ["O", 0.116, 0.0376, 0.8066], ["O", 0.8732, 0.3046, 0.7005], ["O", 0.6534, 0.0751, 0.7793], ["O", 0.4856, 0.1527, 0.9178], ["O", 0.3758, 0.6762, 0.8552], ["O", 0.1835, 0.8441, 0.646], ["O", 0.9606, 0.6213, 0.7614], ["Sn", 0.9452, 0.9418, 0.7379], ["O", 0.7297, 0.0096, 0.8491], ["Sn", 0.9252, 0.4653, 0.7291], ["O", 0.9881, 0.626, 0.6966], ["Sn", 0.7703, 0.6074, 0.7603], ["O", 0.9923, 0.751, 0.812], ["O", 0.8461, 0.6809, 0.652], ["Ti", 0.3755, 0.0446, 0.6663], ["O", 0.2311, 0.0211, 0.6945], ["Ti", 0.9527, 0.4029, 0.8894], ["O", 0.7773, 0.611, 0.9634], ["O", 0.8081, 0.3627, 0.9135], ["Sn", 0.1512, 0.6773, 0.6689], ["Sn", 0.5434, 0.4561, 0.8108], ["O", 0.7948, 0.9984, 0.7465], ["O", 0.3705, 0.5521, 0.9119], ["Ti", 0.7613, 0.503, 0.9336], ["Ti", 0.0935, 0.701, 0.9323], ["O", 0.4337, 0.4295, 0.9627], ["O", 0.6197, 0.7481, 0.8955], ["O", 0.2503, 0.7693, 0.7439], ["O", 0.3568, 0.6107, 0.7651], ["O", 0.3366, 0.6427, 0.9598], ["O", 0.5009, 0.1933, 0.6853], ["O", 0.9298, 0.6504, 0.9169], ["O", 0.6355, 0.3751, 0.6432], ["O", 0.0996, 0.4818, 0.7446], ["O", 0.3275, 0.8533, 0.6914], ["O", 0.4875, 0.9846, 0.6465], ["Ti", 0.059, 0.6559, 0.8349], ["Ti", 0.3546, 0.9874, 0.9401], ["O", 0.4645, 0.0551, 0.7359], ["O", 0.1259, 0.9238, 0.7478], ["O", 0.777, 0.2932, 0.7527], ["O", 0.633, 0.9792, 0.7004], ["Ti", 0.3134, 0.4815, 0.6737], ["Sn", 0.1367, 0.7852, 0.7777], ["O", 0.3354, 0.1301, 0.961], ["O", 0.873, 0.034, 0.8062], ["O", 0.4363, 0.4718, 0.6458]]}, "structure_after_r2scan": {"lattice_angstrom": [[9.567, 5.524, 0.0], [-9.567, 5.524, 0.0], [0.0, 0.0, 46.175]], "sites_fractional": [["Ga", 0.9961, 0.4997, 0.605], ["Ga", 0.1639, 0.835, 0.6072], ["Ga", 0.0019, 0.0045, 0.6109], ["Ga", 0.1623, 0.3357, 0.6078], ["Ga", 0.3308, 0.6693, 0.607], ["Ga", 0.33, 0.1687, 0.6054], ["Ga", 0.4932, 0.5001, 0.6075], ["Ga", 0.661, 0.8303, 0.6098], ["Ga", 0.498, 0.9983, 0.6061], ["Ga", 0.6627, 0.3371, 0.6059], ["Ga", 0.8312, 0.667, 0.612], ["Ga", 0.8312, 0.1676, 0.6067], ["N", 0.164, 0.6683, 0.5933], ["N", 0.3315, 0.0014, 0.5932], ["N", 0.1634, 0.17, 0.594], ["N", 0.3279, 0.5019, 0.5935], ["N", 0.4982, 0.833, 0.5931], ["N", 0.4946, 0.3351, 0.5924], ["N", 0.6652, 0.6649, 0.5955], ["N", 0.8315, 0.9985, 0.5958], ["N", 0.6639, 0.1685, 0.5939], ["N", 0.8314, 0.5042, 0.5938], ["N", 0.9957, 0.8354, 0.5956], ["N", 0.9976, 0.3338, 0.5925], ["Ga", 0.1669, 0.6673, 0.5512], ["Ga", 0.3331, 0.9999, 0.5511], ["Ga", 0.1655, 0.1669, 0.5516], ["Ga", 0.3325, 0.5, 0.5514], ["Ga", 0.5002, 0.8329, 0.5513], ["Ga", 0.4991, 0.3339, 0.5508], ["Ga", 0.6672, 0.6664, 0.5526], ["Ga", 0.8333, 0.999, 0.5526], ["Ga", 0.6665, 0.167, 0.5514], ["Ga", 0.8331, 0.5018, 0.5515], ["Ga", 0.9984, 0.8334, 0.5527], ["Ga", 0.0003, 0.3334, 0.5509], ["N", 0.0, 0.5, 0.5375], ["N", 0.1667, 0.8333, 0.5375], ["N", 0.0, 0.0, 0.5375], ["N", 0.1667, 0.3333, 0.5375], ["N", 0.3333, 0.6667, 0.5375], ["N", 0.3333, 0.1667, 0.5375], ["N", 0.5, 0.5, 0.5375], ["N", 0.6667, 0.8333, 0.5375], ["N", 0.5, 0.0, 0.5375], ["N", 0.6667, 0.3333, 0.5375], ["N", 0.8333, 0.6667, 0.5375], ["N", 0.8333, 0.1667, 0.5375], ["Ga", 0.0, 0.5, 0.4951], ["Ga", 0.1667, 0.8333, 0.4951], ["Ga", 0.0, 0.0, 0.4951], ["Ga", 0.1667, 0.3333, 0.4951], ["Ga", 0.3333, 0.6667, 0.4951], ["Ga", 0.3333, 0.1667, 0.4951], ["Ga", 0.5, 0.5, 0.4951], ["Ga", 0.6667, 0.8333, 0.4951], ["Ga", 0.5, 0.0, 0.4951], ["Ga", 0.6667, 0.3333, 0.4951], ["Ga", 0.8333, 0.6667, 0.4951], ["Ga", 0.8333, 0.1667, 0.4951], ["N", 0.1667, 0.6667, 0.4813], ["N", 0.3333, 1.0, 0.4813], ["N", 0.1667, 0.1667, 0.4813], ["N", 0.3333, 0.5, 0.4813], ["N", 0.5, 0.8333, 0.4813], ["N", 0.5, 0.3333, 0.4813], ["N", 0.6667, 0.6667, 0.4813], ["N", 0.8333, 1.0, 0.4813], ["N", 0.6667, 0.1667, 0.4813], ["N", 0.8333, 0.5, 0.4813], ["N", 0.0, 0.8333, 0.4813], ["N", 1.0, 0.3333, 0.4813], ["Ga", 0.1667, 0.6667, 0.4389], ["Ga", 0.3333, 1.0, 0.4389], ["Ga", 0.1667, 0.1667, 0.4389], ["Ga", 0.3333, 0.5, 0.4389], ["Ga", 0.5, 0.8333, 0.4389], ["Ga", 0.5, 0.3333, 0.4389], ["Ga", 0.6667, 0.6667, 0.4389], ["Ga", 0.8333, 1.0, 0.4389], ["Ga", 0.6667, 0.1667, 0.4389], ["Ga", 0.8333, 0.5, 0.4389], ["Ga", 0.0, 0.8333, 0.4389], ["Ga", 1.0, 0.3333, 0.4389], ["N", 0.0, 0.5, 0.425], ["N", 0.1667, 0.8333, 0.425], ["N", 0.0, 0.0, 0.425], ["N", 0.1667, 0.3333, 0.425], ["N", 0.3333, 0.6667, 0.425], ["N", 0.3333, 0.1667, 0.425], ["N", 0.5, 0.5, 0.425], ["N", 0.6667, 0.8333, 0.425], ["N", 0.5, 0.0, 0.425], ["N", 0.6667, 0.3333, 0.425], ["N", 0.8333, 0.6667, 0.425], ["N", 0.8333, 0.1667, 0.425], ["Ga", 0.0, 0.5, 0.3827], ["Ga", 0.1667, 0.8333, 0.3827], ["Ga", 0.0, 0.0, 0.3827], ["Ga", 0.1667, 0.3333, 0.3827], ["Ga", 0.3333, 0.6667, 0.3827], ["Ga", 0.3333, 0.1667, 0.3827], ["Ga", 0.5, 0.5, 0.3827], ["Ga", 0.6667, 0.8333, 0.3827], ["Ga", 0.5, 0.0, 0.3827], ["Ga", 0.6667, 0.3333, 0.3827], ["Ga", 0.8333, 0.6667, 0.3827], ["Ga", 0.8333, 0.1667, 0.3827], ["N", 0.1667, 0.6667, 0.3688], ["N", 0.3333, 1.0, 0.3688], ["N", 0.1667, 0.1667, 0.3688], ["N", 0.3333, 0.5, 0.3688], ["N", 0.5, 0.8333, 0.3688], ["N", 0.5, 0.3333, 0.3688], ["N", 0.6667, 0.6667, 0.3688], ["N", 0.8333, 1.0, 0.3688], ["N", 0.6667, 0.1667, 0.3688], ["N", 0.8333, 0.5, 0.3688], ["N", 0.0, 0.8333, 0.3688], ["N", 1.0, 0.3333, 0.3688], ["H", 0.3333, 1.0, 0.3467], ["H", 0.1667, 0.1667, 0.3467], ["H", 0.3333, 0.5, 0.3467], ["H", 0.5, 0.8333, 0.3467], ["H", 0.6667, 0.6667, 0.3467], ["H", 0.6667, 0.1667, 0.3467], ["H", 0.8333, 0.5, 0.3467], ["H", 0.0, 0.8333, 0.3467], ["H", 1.0, 0.3333, 0.3467], ["Ga", 0.0053, 0.5048, 0.999], ["Ga", 0.172, 0.8333, 0.0019], ["Ga", 0.0026, 0.0006, 0.9989], ["Ga", 0.1732, 0.3372, 0.0007], ["Ga", 0.3367, 0.6646, 0.9998], ["Ga", 0.337, 0.1631, 0.0004], ["Ga", 0.499, 0.492, 0.9986], ["Ga", 0.6661, 0.8292, 0.999], ["Ga", 0.5062, 0.0012, 0.002], ["Ga", 0.6727, 0.3339, 0.0008], ["Ga", 0.8303, 0.6621, 0.0004], ["Ga", 0.8396, 0.1664, 0.9992], ["N", 0.172, 0.6662, 0.0143], ["N", 0.338, 0.9992, 0.0152], ["N", 0.1712, 0.1678, 0.0134], ["N", 0.3378, 0.5008, 0.0143], ["N", 0.5013, 0.8316, 0.0137], ["N", 0.5042, 0.3295, 0.0141], ["N", 0.6634, 0.6625, 0.0136], ["N", 0.8334, 0.9972, 0.0131], ["N", 0.6745, 0.1676, 0.014], ["N", 0.8385, 0.4999, 0.0143], ["N", 0.001, 0.8317, 0.0126], ["N", 0.003, 0.3356, 0.0131], ["Ga", 0.1674, 0.666, 0.0563], ["Ga", 0.3341, 0.0004, 0.0568], ["Ga", 0.1674, 0.167, 0.0559], ["Ga", 0.3343, 0.5003, 0.0562], ["Ga", 0.5, 0.8325, 0.0561], ["Ga", 0.5006, 0.3332, 0.0561], ["Ga", 0.6655, 0.6658, 0.0558], ["Ga", 0.8329, 0.9995, 0.0556], ["Ga", 0.6683, 0.1673, 0.0563], ["Ga", 0.8344, 0.5, 0.0562], ["Ga", 0.9996, 0.8332, 0.0557], ["Ga", 0.0, 0.334, 0.0557], ["N", 0.0, 0.5, 0.0701], ["N", 0.1667, 0.8333, 0.0701], ["N", 0.0, 0.0, 0.0701], ["N", 0.1667, 0.3333, 0.0701], ["N", 0.3333, 0.6667, 0.0701], ["N", 0.3333, 0.1667, 0.0701], ["N", 0.5, 0.5, 0.0701], ["N", 0.6667, 0.8333, 0.0701], ["N", 0.5, 0.0, 0.0701], ["N", 0.6667, 0.3333, 0.0701], ["N", 0.8333, 0.6667, 0.0701], ["N", 0.8333, 0.1667, 0.0701], ["Ga", 0.0, 0.5, 0.1125], ["Ga", 0.1667, 0.8333, 0.1125], ["Ga", 0.0, 0.0, 0.1125], ["Ga", 0.1667, 0.3333, 0.1125], ["Ga", 0.3333, 0.6667, 0.1125], ["Ga", 0.3333, 0.1667, 0.1125], ["Ga", 0.5, 0.5, 0.1125], ["Ga", 0.6667, 0.8333, 0.1125], ["Ga", 0.5, 0.0, 0.1125], ["Ga", 0.6667, 0.3333, 0.1125], ["Ga", 0.8333, 0.6667, 0.1125], ["Ga", 0.8333, 0.1667, 0.1125], ["N", 0.1667, 0.6667, 0.1264], ["N", 0.3333, 1.0, 0.1264], ["N", 0.1667, 0.1667, 0.1264], ["N", 0.3333, 0.5, 0.1264], ["N", 0.5, 0.8333, 0.1264], ["N", 0.5, 0.3333, 0.1264], ["N", 0.6667, 0.6667, 0.1264], ["N", 0.8333, 1.0, 0.1264], ["N", 0.6667, 0.1667, 0.1264], ["N", 0.8333, 0.5, 0.1264], ["N", 0.0, 0.8333, 0.1264], ["N", 1.0, 0.3333, 0.1264], ["Ga", 0.1667, 0.6667, 0.1687], ["Ga", 0.3333, 1.0, 0.1687], ["Ga", 0.1667, 0.1667, 0.1687], ["Ga", 0.3333, 0.5, 0.1687], ["Ga", 0.5, 0.8333, 0.1687], ["Ga", 0.5, 0.3333, 0.1687], ["Ga", 0.6667, 0.6667, 0.1687], ["Ga", 0.8333, 1.0, 0.1687], ["Ga", 0.6667, 0.1667, 0.1687], ["Ga", 0.8333, 0.5, 0.1687], ["Ga", 0.0, 0.8333, 0.1687], ["Ga", 1.0, 0.3333, 0.1687], ["N", 0.0, 0.5, 0.1826], ["N", 0.1667, 0.8333, 0.1826], ["N", 0.0, 0.0, 0.1826], ["N", 0.1667, 0.3333, 0.1826], ["N", 0.3333, 0.6667, 0.1826], ["N", 0.3333, 0.1667, 0.1826], ["N", 0.5, 0.5, 0.1826], ["N", 0.6667, 0.8333, 0.1826], ["N", 0.5, 0.0, 0.1826], ["N", 0.6667, 0.3333, 0.1826], ["N", 0.8333, 0.6667, 0.1826], ["N", 0.8333, 0.1667, 0.1826], ["Ga", 0.0, 0.5, 0.225], ["Ga", 0.1667, 0.8333, 0.225], ["Ga", 0.0, 0.0, 0.225], ["Ga", 0.1667, 0.3333, 0.225], ["Ga", 0.3333, 0.6667, 0.225], ["Ga", 0.3333, 0.1667, 0.225], ["Ga", 0.5, 0.5, 0.225], ["Ga", 0.6667, 0.8333, 0.225], ["Ga", 0.5, 0.0, 0.225], ["Ga", 0.6667, 0.3333, 0.225], ["Ga", 0.8333, 0.6667, 0.225], ["Ga", 0.8333, 0.1667, 0.225], ["N", 0.1667, 0.6667, 0.2388], ["N", 0.3333, 1.0, 0.2388], ["N", 0.1667, 0.1667, 0.2388], ["N", 0.3333, 0.5, 0.2388], ["N", 0.5, 0.8333, 0.2388], ["N", 0.5, 0.3333, 0.2388], ["N", 0.6667, 0.6667, 0.2388], ["N", 0.8333, 1.0, 0.2388], ["N", 0.6667, 0.1667, 0.2388], ["N", 0.8333, 0.5, 0.2388], ["N", 0.0, 0.8333, 0.2388], ["N", 1.0, 0.3333, 0.2388], ["H", 0.3333, 1.0, 0.2609], ["H", 0.1667, 0.1667, 0.2609], ["H", 0.3333, 0.5, 0.2609], ["H", 0.5, 0.8333, 0.2609], ["H", 0.6667, 0.6667, 0.2609], ["H", 0.6667, 0.1667, 0.2609], ["H", 0.8333, 0.5, 0.2609], ["H", 0.0, 0.8333, 0.2609], ["H", 1.0, 0.3333, 0.2609], ["O", 0.4111, 0.6385, 0.6992], ["O", 0.6114, 0.5604, 0.8472], ["O", 0.1874, 0.7909, 0.8558], ["O", 0.7586, 0.486, 0.7253], ["O", 0.0458, 0.0424, 0.65], ["O", 0.8583, 0.8212, 0.7757], ["O", 0.0782, 0.3449, 0.9101], ["O", 0.8494, 0.1704, 0.9578], ["O", 0.7063, 0.0653, 0.9025], ["Ti", 0.9449, 0.9022, 0.8145], ["Sn", 0.7908, 0.9405, 0.8816], ["O", 0.6281, 0.8008, 0.6481], ["O", 0.2521, 0.0768, 0.8571], ["O", 0.1688, 0.6049, 0.9079], ["O", 0.6606, 0.2297, 0.835], ["Sn", 0.3337, 0.799, 0.8814], ["O", 0.0343, 0.0834, 0.7105], ["Ti", 0.46, 0.5514, 0.8646], ["Ti", 0.1552, 0.1212, 0.6806], ["O", 0.3209, 0.6675, 0.6478], ["O", 0.3361, 0.1632, 0.646], ["O", 0.8812, 0.2584, 0.8671], ["Sn", 0.3685, 0.6566, 0.8074], ["Ti", 0.7366, 0.2786, 0.798], ["Sn", 0.5009, 0.8246, 0.6734], ["O", 0.3594, 0.373, 0.8713], ["O", 0.5909, 0.572, 0.7741], ["O", 0.2956, 0.939, 0.7983], ["O", 0.9745, 0.5209, 0.8605], ["Ti", 0.5229, 0.7391, 0.9296], ["O", 0.4472, 0.8455, 0.9186], ["Sn", 0.1826, 0.1885, 0.8759], ["O", 0.7157, 0.4391, 0.7941], ["O", 0.8281, 0.7511, 0.7194], ["Ti", 0.7061, 0.9605, 0.7862], ["O", 0.1439, 0.3489, 0.6485], ["O", 0.156, 0.5049, 0.6898], ["O", 0.5274, 0.0165, 0.9617], ["Ti", 0.3038, 0.9402, 0.7257], ["O", 0.1803, 0.6483, 0.8056], ["O", 0.1574, 0.3486, 0.9608], ["O", 0.9114, 0.317, 0.8082], ["Ti", 0.2714, 0.6069, 0.7335], ["O", 0.2954, 0.3167, 0.6895], ["O", 0.0267, 0.5534, 0.9595], ["Ti", 0.2907, 0.0792, 0.8186], ["O", 0.4743, 0.9792, 0.8631], ["O", 0.6132, 0.4508, 0.9144], ["O", 0.8892, 0.8876, 0.8514], ["Ti", 0.2367, 0.5028, 0.9321], ["O", 0.0007, 0.5004, 0.6455], ["Sn", 0.6875, 0.1724, 0.9363], ["O", 0.5615, 0.8079, 0.8013], ["O", 0.9811, 0.0681, 0.8982], ["Ti", 0.9201, 0.1906, 0.8323], ["O", 0.6361, 0.8088, 0.9595], ["Ti", 0.5121, 0.3522, 0.6684], ["Ti", 0.8068, 0.6236, 0.6897], ["Sn", 0.44, 0.2995, 0.9331], ["O", 0.3868, 0.4991, 0.8218], ["O", 0.2404, 0.8746, 0.9105], ["O", 0.0877, 0.2302, 0.844], ["O", 0.4195, 0.2513, 0.8068], ["Ti", 0.9778, 0.3424, 0.6666], ["O", 0.0057, 0.0155, 0.9599], ["Ti", 0.6478, 0.1134, 0.8646], ["O", 0.2091, 0.8435, 0.9625], ["O", 0.2387, 0.2168, 0.9179], ["O", 0.8548, 0.2058, 0.6456], ["O", 0.6851, 0.3303, 0.9604], ["Sn", 0.031, 0.1736, 0.9372], ["O", 0.6158, 0.5093, 0.6883], ["Sn", 0.6994, 0.1172, 0.7264], ["O", 0.1159, 0.0368, 0.8057], ["O", 0.8697, 0.2923, 0.7015], ["O", 0.6511, 0.0839, 0.7882], ["O", 0.4985, 0.1502, 0.9175], ["O", 0.3782, 0.6758, 0.855], ["O", 0.1824, 0.8403, 0.6467], ["O", 0.9603, 0.616, 0.7623], ["Sn", 0.9401, 0.9348, 0.739], ["O", 0.7363, 0.0224, 0.848], ["Sn", 0.9241, 0.4581, 0.7306], ["O", 0.9857, 0.6169, 0.697], ["Sn", 0.7702, 0.603, 0.7601], ["O", 0.9939, 0.7519, 0.8129], ["O", 0.8445, 0.6756, 0.6523], ["Ti", 0.3757, 0.0399, 0.6662], ["O", 0.2347, 0.0169, 0.6953], ["Ti", 0.9653, 0.4074, 0.8902], ["O", 0.7841, 0.6154, 0.9626], ["O", 0.8166, 0.3597, 0.9138], ["Sn", 0.1498, 0.6728, 0.6694], ["Sn", 0.5425, 0.455, 0.8094], ["O", 0.7838, 1.0, 0.7475], ["O", 0.3926, 0.5603, 0.9103], ["Ti", 0.7741, 0.5058, 0.9337], ["Ti", 0.0977, 0.6968, 0.9329], ["O", 0.4434, 0.4349, 0.9615], ["O", 0.6347, 0.7647, 0.8959], ["O", 0.2503, 0.7648, 0.7441], ["O", 0.3592, 0.6088, 0.7647], ["O", 0.3366, 0.6403, 0.9591], ["O", 0.5027, 0.1881, 0.6856], ["O", 0.9389, 0.6494, 0.9152], ["O", 0.6409, 0.3699, 0.6437], ["O", 0.1006, 0.4766, 0.7448], ["O", 0.3298, 0.8482, 0.6917], ["O", 0.4846, 0.9785, 0.6463], ["Ti", 0.0637, 0.6579, 0.8352], ["Ti", 0.3639, 0.982, 0.9393], ["O", 0.48, 0.0433, 0.735], ["O", 0.1275, 0.9187, 0.7473], ["O", 0.7789, 0.2816, 0.7537], ["O", 0.6457, 0.9793, 0.6963], ["Ti", 0.3107, 0.4753, 0.6733], ["Sn", 0.1341, 0.7837, 0.7777], ["O", 0.3487, 0.1308, 0.9609], ["O", 0.8771, 0.0351, 0.8053], ["O", 0.4365, 0.4647, 0.6461]]}, "definitions": "The barrier for holes is the channel's valence edge less the insulator's, and that for electrons is the insulator's conduction edge less the channel's. By our own rule, the glass's valence edge passes over one filled level for every 20 anions, which in oxides usually puts it 0.2 to 0.7 eV under the highest, and with nitrogen can put it further. Its conduction edge passes over up to as many empty levels that are spread over fewer than ten atoms.", "run_times": ["r²SCAN and HSE06 on the channel's crystal (4 atoms): 11 s on 16 vCPUs (Intel Xeon).", "melt, quench and vibrations of the glass with PET-MAD, 6 runs (105 atoms): 1,969 to 2,118 s each on 4 vCPUs (AMD EPYC).", "r²SCAN relaxation of the glass in the DFT code, 6 runs (105 atoms): 303 to 502 s each on 16 vCPUs (Intel Xeon).", "levels of the glass in the DFT code, once with HSE06 and twice with dielectric-dependent PBE0, 6 runs (105 atoms): 465 to 864 s each on 16 vCPUs (Intel Xeon).", "melt and quench of the insulator on the channel with PET-MAD, 10 runs (288 atoms): 714 to 1,967 s each on 16 vCPUs (AMD EPYC, Intel Xeon).", "r²SCAN relaxation of the stack in the DFT code, 10 runs (378 atoms): 444 to 991 s each on 16 vCPUs (Intel Xeon)."]}